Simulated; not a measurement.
{"formula": "ZrCrMn", "space_group": "Imma", "property": "plasma frequency and Fermi velocity", "method": {"name": "r²SCAN", "program": "The DFT code and BoltzTraP2 26.3.1", "known_error": "In our tests on 28 metals, its plasma frequencies missed the measured ones by 13% in the median and were mostly too high, most of all in the magnets Fe and FeSn, at 1.7 and 2.6 times the measured."}, "notes": ["BoltzTraP2 interpolated the bands from 343 irreducible k-points. The sums over the Fermi surface are at 300 K, without spin–orbit coupling. The plasma frequency is Drude's, unscreened. All electrons are taken to have one mean free path λ, which isn't calculated. Correlations that make electrons heavier are left out.", "These are the figures of the magnetic order that is given, and can change much with that order.", "The remaining notes are on the crystal's structure and ground state.", "r²SCAN puts the magnetic metals Cr, Fe and Co too low in energy beside many of their compounds, so one that has been made can seem unstable, most of all where that element is among its competing phases.", "r²SCAN can give a metal moments that are too large, or that the real one lacks, and can choose the wrong order.", "r²SCAN's large moments on Cr or Mn made several metals' volumes over 5% too large in our tests."], "values": {"plasma_frequency_eV": 3.38, "rms_fermi_velocity_1e5_m_per_s": 2.9, "resistivity_times_mean_free_path_1e-16_ohm_m2": 13.1, "lowest_plasma_frequency_eV": 2.98, "highest_plasma_frequency_eV": 3.75, "resistivity_times_mean_free_path_along_best_axis_1e-16_ohm_m2": 10.8, "resistivity_times_mean_free_path_along_worst_axis_1e-16_ohm_m2": 16.1, "spin_polarisation_of_current_percent": -13}, "structure": {"cell": {"a": 5.367, "b": 5.243, "c": 7.054}, "sites": [["Zr", "4e", 0, 0.25, 0.6254], ["Cr", "4c", 0.25, 0.25, 0.25], ["Mn", "4a", 0, 0, 0]], "relaxed_in": "r²SCAN", "starting_structure": "a calculated one from the Alexandria database"}, "ground_state": {"method": "r²SCAN", "program": "dft", "energy_above_hull_meV_per_atom": 48, "magnetic_order": "ferrimagnetic"}, "notes_on_the_results": {"notes": ["The plasma frequency is 3.75 eV along b, 3.38 along c and 2.98 along a, with a root mean square of 3.38.", "The resistivity times λ is 10.8 × 10⁻¹⁶ Ω m² along b, 13.5 along c and 16.1 along a, with a harmonic mean of 13.1.", "The mean plasma frequency is 2.23 eV for the majority spin and 2.54 eV for the minority spin, which add in squares. In these sums the two spins have 0.49 and 0.37 states per eV and atom, with root-mean-square velocities of 2.53 and 3.32 × 10⁵ m/s. With one relaxation time, the current's spin polarisation is 13%, in favour of the minority spin."]}, "run_times": {"this_property": ["r²SCAN single point with band energies, 3 runs (6 atoms, 10×10×10 k-mesh, spin-polarised): from 17 s (bands at 125 k-points) to 20 s (bands at 320 k-points) on 16 vCPUs (AMD EPYC), summing to 55 s.", "BoltzTraP2, band interpolation and Boltzmann transport, 2 runs (6 atoms, 10 bands): 5 s (125 irreducible k-points) and 6 s (343 irreducible k-points) on 4 vCPUs (AMD EPYC).", "Together these used 15 vCPU-minutes."]}}